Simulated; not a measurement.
{"formula": "CoSbP", "space_group": "P2_1/c", "property": "effective masses", "method": {"name": "r²SCAN without spin–orbit coupling or phonons, as the bare bands' conductivity masses, averaged over each edge's carriers at 300 K", "program": "The DFT code and BoltzTraP2 26.3.1", "known_error": "We have no test on the edges of a gap that may lie between d levels, whose masses depend strongly on the functional."}, "notes": ["A carrier's mass is the harmonic mean over directions.", "The distance to the next band is the least at one k-point, among the states within 0.1 eV of the edge.", "Coordinates of k are in the reciprocal axes of the conventional cell.", "The remaining notes are on the crystal's structure and ground state.", "r²SCAN puts the magnetic metals Cr, Fe and Co too low in energy beside many of their compounds, so one that has been made can seem unstable, most of all where that element is among its competing phases."], "caution": "The crystal's structure or ground state is in some doubt; see the notes after the results.", "structure": {"cell": {"a": 6.02, "b": 5.94, "c": 6.021, "beta": 114.91}, "sites": [["Co", "4e", 0.2014, 0.0183, 0.2026], ["Sb", "4e", 0.3442, 0.6271, 0.1401], ["P", "4e", 0.1443, 0.1419, 0.8342]], "relaxed_in": "r²SCAN", "starting_structure": "a calculated one from the Alexandria database"}, "values": {"electron_mass_mₑ": 0.94, "electron_masses_by_direction_mₑ": {"at 10° from c": 0.47, "at 10° from the normal to the bc plane": 1.3, "along b": 3.3}, "electron_density_of_states_mass_mₑ": 1.4, "effective_density_of_conduction_states_at_300_K_per_cm3": 4.2e+19, "conduction_bottom_at": "zone-boundary point k = (0.5, 0, 0)", "distance_to_the_next_conduction_band_eV": 0.0, "hole_mass_mₑ": 0.38, "hole_masses_by_direction_mₑ": {"along [10−1]": 0.21, "along b": 0.41, "along [101]": 1.5}, "hole_density_of_states_mass_mₑ": 0.8, "effective_density_of_valence_states_at_300_K_per_cm3": 1.8e+19, "valence_top_at": "near k = (0.41, 0, −0.35)", "distance_to_the_next_valence_band_eV": 0.56}, "ground_state": {"method": "r²SCAN", "program": "dft", "energy_above_hull_meV_per_atom": 34, "magnetic_order": "none"}, "notes_on_the_results": {"notes": ["The remaining notes are on the crystal's structure and ground state.", "In r²SCAN, a gap as narrow as this crystal's is often half the real one, or less."]}, "run_times": {"this_property": ["r²SCAN single point with band energies, 5 runs (12 atoms, 120 k-points): from 13 s (bands at 86 k-points) to 18 s (bands at 295 k-points) on 16 vCPUs (AMD EPYC), summing to 77 s.", "r²SCAN single point with band energies (12 atoms, 120 k-points, bands at 1 k-point): 14 s on 4 vCPUs (AMD EPYC).", "BoltzTraP2, band interpolation and Boltzmann transport (12 atoms, 4 bands, 594 irreducible k-points): 7 s on 4 vCPUs (Intel Xeon).", "Together these used 22 vCPU-minutes."]}}